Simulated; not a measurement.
{"formula": "Pd4PtAu", "space_group": "P4/mmm", "property": "magnetic moments under pressure", "method": {"name": "r²SCAN, from cells of slightly less and more volume with the shape and atoms relaxed, at 0 K", "program": "dft", "known_error": "In our tests of r²SCAN on three strongly magnetic metals, the net moment's fall with pressure was within 12% of the measured one in two of them, but three times too small in YFe₂, and in 29 crystals whose d ln m/d ln V was 1 or more, another meta-GGA found no magnetic order in half, and typically differed by a factor of two in the rest."}, "notes": ["The values leave out spin–orbit coupling.", "The remaining notes are on the crystal's structure and ground state.", "The magnetic orders were compared without spin–orbit coupling, which is strong on Pt, and can change which is lowest."], "caution": "The crystal's structure or ground state is in some doubt; see the notes after the results.", "structure": {"cell": {"a": 2.788, "c": 11.898}, "sites": [["Pd", "2g", 0, 0, 0.3267], ["Pd", "2h", 0.5, 0.5, 0.1631], ["Pt", "1a", 0, 0, 0], ["Au", "1d", 0.5, 0.5, 0.5]], "relaxed_in": "r²SCAN", "starting_structure": "a calculated one from the Alexandria database"}, "values": {"log_moment_slope_with_log_volume": 1.83, "hydrostatic_bulk_modulus_GPa": 190}, "ground_state": {"method": "r²SCAN", "program": "dft", "energy_above_hull_meV_per_atom": 18, "magnetic_order": "ferromagnetic", "kind_of_order_is_decided_in_this_method": false}, "notes_on_the_results": {"notes": ["With 2% less and more volume (steps of 0.02 in ln V), and the shape and atoms relaxed, in the same magnetic order, the pressure changes by +4.00 and −3.58 GPa, which is a bulk modulus of 190 GPa. Each 1% of volume changes a by 0.32% and c by 0.36%.", "The integral of the spin density's size, which is 0.32 μB per atom, changes by −3.94% when squeezed and by +3.36% when stretched, so d ln m/d ln V is 1.83. The net moment changes by −0.065 and +0.055 μB per formula unit.", "The remaining notes are on the crystal's structure and ground state.", "The magnetic order is undecided, since the lowest states are too close to rank with confidence. DFT often gives a metal weak moments that the real one lacks, so this one's may not be real."]}, "run_times": {"this_property": ["r²SCAN relaxation in a fixed cell, 7 runs (6 atoms, 972 k-points, spin-polarised): from 8 s (2 steps) to 24 s (3 steps) on 16 vCPUs, summing to 89 s."]}}